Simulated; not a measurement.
{"material": "amorphous Si₁₀Te₅₀S₄₀", "nominal_atomic_percent": {"S": 40.0, "Si": 10.0, "Te": 50.0}, "how_its_cells_were_made": "A learned potential (a NEP) cooled 6 melts of about 100 atoms (starting temperature 1200 K) at 0.7 K/ps, under 0.3 GPa, and another, PET-MAD, annealed them. VASP, in r²SCAN+rVV10 without spin, then relaxed each glass's atoms and volume at 0 K. The melts were cooled under a load, which was chosen to bring six trial glasses near their measured densities. So fast a quench leaves more disorder than a real glass has, and the composition may really crystallise or unmix.", "cell": "Number 3 of 6. One cell's values scatter about the glass's.", "atoms_in_the_cell": {"S": 40, "Si": 10, "Te": 50}, "structure": {"method": "A learned potential's quench, last relaxed in r²SCAN+rVV10 by our DFT code.", "cubic_cell_side_angstrom": 14.746, "positions_angstrom": {"S": [[1.72, 10.11, 3.76], [6.17, 13.91, 6.76], [7.46, 13.03, 1.64], [14.51, 14.44, 7.73], [0.73, 4.55, 12.97], [11.67, 11.22, 13.83], [10.86, 9.1, 1.74], [13.48, 13.36, 11.07], [12.35, 5.61, 9.62], [13.12, 8.13, 13.89], [13.46, 4.44, 13.11], [6.28, 5.28, 14.12], [0.85, 10.34, 12.69], [14.23, 10.27, 1.27], [2.19, 9.18, 7.24], [1.86, 7.87, 14.53], [2.36, 6.57, 4.23], [4.8, 9.06, 4.97], [1.55, 0.5, 10.33], [14.72, 4.16, 5.34], [14.16, 7.64, 5.7], [3.17, 12.17, 5.76], [14.37, 3.09, 8.8], [2.27, 2.17, 7.17], [2.17, 7.68, 10.94], [12.62, 3.13, 1.59], [3.02, 1.53, 2.32], [3.77, 12.81, 2.4], [4.88, 0.68, 9.96], [0.84, 13.67, 3.49], [12.13, 7.12, 10.98], [1.65, 5.75, 7.65], [4.4, 9.63, 12.68], [11.76, 6.0, 4.09], [8.11, 10.42, 4.45], [12.26, 14.36, 4.71], [7.79, 10.19, 14.17], [12.88, 8.78, 10.11], [13.3, 7.32, 3.83], [1.35, 11.79, 9.48]], "Si": [[0.9, 6.07, 5.66], [0.18, 9.17, 14.35], [3.01, 10.06, 5.49], [12.31, 9.71, 0.4], [2.29, 12.17, 3.82], [0.83, 1.37, 8.52], [2.41, 8.89, 12.7], [0.32, 13.65, 9.64], [0.89, 3.81, 7.24], [2.3, 14.37, 2.03]], "Te": [[6.86, 10.76, 10.52], [7.79, 6.21, 3.61], [4.43, 7.4, 10.12], [9.57, 11.96, 0.45], [11.32, 14.46, 1.04], [6.55, 10.15, 6.35], [9.93, 7.48, 4.84], [5.28, 5.17, 1.64], [8.51, 12.77, 3.75], [9.77, 6.84, 14.68], [5.28, 4.34, 8.71], [6.98, 2.07, 12.4], [10.76, 1.77, 7.29], [6.27, 2.3, 1.85], [11.14, 6.47, 7.62], [3.72, 13.48, 13.28], [4.35, 13.76, 8.37], [9.92, 4.86, 12.65], [8.89, 3.12, 1.53], [12.92, 5.31, 0.59], [10.37, 0.89, 9.93], [1.23, 13.79, 14.52], [10.44, 0.78, 3.44], [4.16, 2.2, 13.45], [6.79, 14.25, 11.34], [12.2, 12.12, 8.39], [1.67, 3.22, 0.21], [8.05, 5.34, 10.71], [0.1, 10.58, 7.74], [4.65, 9.92, 8.95], [6.46, 2.49, 4.78], [4.27, 11.08, 14.64], [12.68, 0.92, 11.35], [9.25, 1.13, 14.18], [5.7, 5.98, 6.58], [9.08, 3.93, 7.18], [8.98, 7.44, 9.11], [4.89, 8.14, 1.45], [4.33, 4.87, 12.77], [8.93, 8.68, 12.77], [10.94, 10.92, 6.16], [12.55, 12.04, 4.24], [14.17, 1.55, 0.36], [4.02, 4.74, 4.71], [9.28, 13.27, 12.59], [8.49, 11.67, 8.53], [7.55, 8.38, 1.78], [6.9, 2.24, 7.85], [5.08, 0.09, 4.81], [10.77, 10.28, 9.9]]}}, "density": {"method": "The volume that VASP's r²SCAN+rVV10 gave after the learned potential's quench.", "known_error": "It was about 4% under the measured density in 32 chalcogenide glasses and films.", "g_per_cm3": 4.11}, "thermal_conductivity": {"method": "Calculated by the harmonic theory of Allen and Feldman, in r²SCAN+rVV10 without spin, by our plane-wave PAW DFT code. That relaxed the cell's atoms again at its volume, to 0.003 eV/Å, and found its force constants by perturbation theory, at 300 eV and Γ. They were interpolated to 4×4×4 wavevectors. The long-ranged forces of the Born charges are left out in this cell, where the filled and empty levels at that k-point, which may be a defect's, lie within 0.5 eV, and the levels there are smeared by 0.05 eV. A mode's diffusivity sums its couplings to the others by the heat flux, and we gave that sum's delta function a Gaussian's standard deviation of 0.41 meV, which is four spacings of the lower half of the modes. The modes have Bose–Einstein statistics, and the structure is frozen at every temperature. Anharmonicity, the long free paths of sound waves, any electrons' heat and a film's interfaces are left out.", "known_error": "It usually reads low, and it failed its check on changes. For about 35 chalcogenide glasses and films at room temperature, it gave a median of about 0.75 of the measured value, and 0.6 to 1.15 for eight in ten. Most bulk selenides read about 0.7, as did Ge₂Sb₂Te₅, the best-measured film, while one laboratory's films and two Te-rich glasses mostly read high. It followed the changes among bulk Ge–Ga–Se glasses, but among like tellurides it did worse than assuming none. Other temperatures are unchecked, and many such glasses soften or crystallise below 600 K.", "cautions": ["Some of these results are doubtful; see the notes after them."], "at_300_k_w_per_m_k": 0.133, "along_x_y_and_z_at_300_k_w_per_m_k": [0.135, 0.14, 0.125], "by_temperature_w_per_m_k": {"100 K": 0.124, "150 K": 0.129, "200 K": 0.131, "250 K": 0.133, "300 K": 0.133, "400 K": 0.134, "500 K": 0.134, "600 K": 0.135}, "notes_on_the_results": {"cautions": ["In this cell, some interpolated modes away from Γ are imaginary, and are left out."]}}, "run_times": ["r²SCAN+rVV10 relaxation, perturbation theory and Allen–Feldman sums in our DFT code (100 atoms): 738 s on 16 vCPUs (AMD EPYC)."]}